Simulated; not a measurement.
{"formula": "CsMgPuS3", "space_group": "Cmcm", "property": "magnetic ground state among collinear orders", "method": {"name": "r²SCAN+rVV10", "program": "dft", "known_error": "On compounds of Ce, Yb and the actinides in our tests, it told rightly whether a magnet has a net moment or is an antiferromagnet in 29 of 41, and gave moments to 30 of 43 that have no magnetic order."}, "notes": ["The moments are spins alone, and a site's is that within a sphere whose radius is about 0.4 of its atom's shortest bond.", "The values with spin–orbit coupling rest on a further run, with no atom moved and the spins started along c. All the others leave it out. A small change in an actinide's spin doesn't show that the coupling matters little.", "A partly filled 5f shell has several states in r²SCAN, and a calculation can end in one that is up to 0.1 eV per atom above the lowest, with another gap and another ranking of the magnetic orders.", "The moments on plutonium are the spins alone, without the orbital moment, which opposes the spin and is usually as large or larger. The real moments on plutonium, and their order, may be quite different, or they may vanish. With five 5f electrons plutonium's real moment is about 1 μB at most, and with six it is zero, so a larger spin here doesn't mean a larger real moment.", "r²SCAN puts the filled 5f levels of plutonium too high and the empty ones too low, so the real gap may be much wider than r²SCAN's.", "With spin–orbit coupling a gap in r²SCAN+rVV10 is usually too narrow, so it needn't be nearer the real one than the gap without."], "caution": "Some of these results are doubtful; see the notes after them.", "values": {"magnetic_order": "antiferromagnetic", "kind_of_order_is_decided_in_this_method": true, "net_moment_μB_per_formula_unit": 0.0, "site_moments_μB": {"Pu": [4.73, -4.73]}, "with_spin_orbit": {"sizes_of_spin_moments_μB": {"Pu": 4.56}}, "without_it_on_the_same_k_points": {"sizes_of_spin_moments_μB": {"Pu": 4.73}}}, "structure": {"cell": {"a": 4.206, "b": 15.122, "c": 10.95}, "sites": [["Cs", "4c", 0, 0.2618, 0.25], ["Mg", "4c", 0, 0.5384, 0.25], ["Pu", "4a", 0, 0, 0], ["S", "4c", 0, 0.951, 0.25], ["S", "8f", 0, 0.3841, 0.5583]], "relaxed_in": "r²SCAN+rVV10", "starting_structure": "a calculated one from the Alexandria database"}, "ground_state": {"method": "r²SCAN+rVV10", "program": "dft", "energy_above_hull_meV_per_atom": 41}, "notes_on_the_results": {"notes": ["By their coarse meshes of k-points, the list's energies can be several meV off.", "Spins are opposed in all of the Pu–Pu pairs at 4.21 Å and in all at 5.48 Å. The spins form alternating (112) layers, 3.3 Å apart. The pairs that S bridges at over 140° are Pu–S–Pu at 5.48 Å (150°), all opposed.", "This is the lowest state found from nine collinear starts. The list's distances and energies, per Pu, are from rougher runs with fewer k-points, on the structure relaxed from parallel spins. With the two compared states relaxed and with the full k-points, this state lies 6.3 meV per Pu below parallel spins. The list leaves out further states, from −8.3 up."]}}